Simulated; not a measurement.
{"formula": "Mg2CdZnS4", "space_group": "I-42m", "property": "phonon spectrum", "method": {"name": "harmonic phonons by finite displacements in r²SCAN", "program": "The DFT code for the forces and phonopy 4.13 for the interpolation, with our own scripts for the force constants and sums", "known_error": "In our tests of r²SCAN on insulators without moments, the highest optical frequency at Γ, without any longitudinal shift, was typically 1.3% from the measured one (91 crystals) and the entropy at 298 K 1.2% (62), with nine in ten within about 6 and 4%, but one soft polar mode was 30% too low."}, "notes": ["The force constants are from frozen waves at 4 distinct wavevectors, on a superlattice that is at least 11 Å across.", "The LO–TO splitting is from Born charges and ε∞ found by perturbation theory with r²SCAN.", "The optical frequencies at Γ are without the shift of the longitudinal modes.", "The sums over the modes are given whether or not the crystal survives to each temperature, and leave out anharmonicity and thermal expansion.", "An instability between the calculated wavevectors could be missed, as could a weak one to a uniform strain.", "The Debye temperature is that of a Debye spectrum with the same mean frequency, and can lie far from the usual one, which rests on the sound waves.", "The dispersion's lines are in the reciprocal axes of the conventional cell, and run from Γ up to the wave that doubles the primitive cell. A point with * is interpolated, which is least sure for the lowest branches, and can make a real mode imaginary. At ζ = 0 the longitudinal modes have their shift for that direction.", "Wavevectors q are in the reciprocal axes of the conventional cell.", "The remaining notes are on the crystal's structure and ground state.", "The gap in r²SCAN is typically 20 to 30% too narrow, by our tests."], "structure": {"cell": {"a": 5.669, "c": 11.184}, "sites": [["Mg", "4d", 0, 0.5, 0.25], ["Cd", "2a", 0, 0, 0], ["Zn", "2b", 0, 0, 0.5], ["S", "8i", 0.2348, 0.2348, 0.3748]], "relaxed_in": "r²SCAN", "starting_structure": "a calculated one from the Alexandria database"}, "values": {"has_imaginary_modes": false, "highest_frequency_cm-1": 404, "optical_frequencies_at_gamma_cm-1": [80, 90, 90, 124, 124, 150, 220, 231, 231, 266, 266, 274, 280, 302, 302, 333, 333, 336, 346, 346, 348], "highest_longitudinal_frequency_at_gamma_cm-1": 404, "frequencies_at_zone_boundary_cm-1": {"q = (1/2, 1/2, 0)": [54, 54, 58, 77, 85, 95, 98, 121, 185, 201, 218, 233, 255, 260, 284, 291, 303, 308, 337, 341, 342, 345, 355, 358], "q = (0, 0, 1)": [56, 56, 67, 92, 92, 103, 103, 121, 125, 184, 238, 238, 266, 266, 275, 294, 302, 313, 337, 339, 339, 346, 346, 404], "q = (1/2, 0, 1/2)": [59, 70, 74, 79, 94, 100, 142, 144, 174, 176, 208, 215, 255, 273, 285, 289, 302, 305, 330, 333, 343, 345, 371, 376]}, "dispersion_cm-1": {"(ζ, 0, 0)": {"ζ = 0": [0, 0, 0, 80, 90, 92, 124, 124, 150, 220, 231, 233, 266, 274, 280, 291, 302, 302, 333, 334, 336, 346, 348, 396], "ζ = 1/4*": [38, 46, 64, 78, 96, 100, 118, 125, 153, 210, 222, 225, 262, 276, 285, 290, 302, 304, 332, 332, 335, 345, 355, 392], "ζ = 1/2*": [56, 70, 71, 81, 98, 99, 136, 147, 165, 186, 204, 218, 258, 269, 286, 287, 302, 306, 329, 340, 342, 345, 363, 379], "ζ = 3/4*": [62, 64, 68, 88, 97, 97, 122, 129, 151, 187, 221, 230, 261, 266, 281, 286, 304, 306, 333, 340, 347, 351, 358, 385], "ζ = 1": [56, 56, 67, 92, 92, 103, 103, 121, 125, 184, 238, 238, 266, 266, 275, 294, 302, 313, 337, 339, 339, 346, 346, 404]}, "(ζ, ζ, 0)": {"ζ = 0": [0, 0, 0, 80, 90, 92, 124, 124, 150, 220, 231, 233, 266, 274, 280, 291, 302, 302, 333, 334, 336, 346, 348, 396], "ζ = 1/8*": [24, 35, 51, 79, 89, 100, 118, 125, 152, 217, 220, 232, 263, 277, 282, 290, 300, 305, 331, 334, 337, 345, 351, 394], "ζ = 1/4*": [43, 60, 76, 81, 84, 104, 107, 143, 146, 203, 214, 232, 262, 270, 289, 292, 295, 308, 331, 333, 342, 344, 352, 385], "ζ = 3/8*": [53, 61, 66, 78, 92, 98, 109, 116, 174, 200, 216, 232, 261, 261, 286, 292, 299, 309, 334, 337, 343, 348, 348, 371], "ζ = 1/2": [54, 54, 58, 77, 85, 95, 98, 121, 185, 201, 218, 233, 255, 260, 284, 291, 303, 308, 337, 341, 342, 345, 355, 358]}, "(0, 0, ζ)": {"ζ = 0": [0, 0, 0, 80, 90, 90, 124, 124, 150, 231, 231, 234, 266, 266, 274, 280, 302, 303, 333, 333, 346, 346, 348, 404], "ζ = 1/4*": [20, 20, 37, 80, 91, 91, 121, 121, 146, 228, 233, 233, 266, 266, 277, 279, 302, 305, 334, 334, 346, 346, 347, 404], "ζ = 1/2*": [39, 39, 65, 85, 91, 91, 114, 114, 138, 212, 236, 236, 267, 267, 277, 284, 302, 309, 337, 337, 343, 345, 345, 404], "ζ = 3/4*": [52, 52, 68, 91, 91, 107, 107, 108, 129, 194, 238, 238, 267, 267, 276, 291, 302, 312, 338, 338, 339, 346, 346, 404], "ζ = 1": [56, 56, 67, 92, 92, 103, 103, 121, 125, 184, 238, 238, 266, 266, 275, 294, 302, 313, 337, 339, 339, 346, 346, 404]}}, "density_of_states": {"bin_width_cm-1": 25, "percent_of_modes": [0, 2, 11, 11, 6, 5, 2, 4, 6, 3, 8, 9, 8, 17, 6, 2, 0]}, "mean_frequency_cm-1": 221, "mean_frequency_by_element_cm-1": {"Mg": 262, "Cd": 100, "Zn": 145, "S": 250}, "debye_temperature_of_the_mean_frequency_K": 424, "widest_gap_cm-1": 17, "branch_groups": [{"branches": 12, "range_cm-1": [0, 238], "kinetic_energy_percent": {"S": 35, "Cd": 23, "Mg": 21, "Zn": 21}}, {"branches": 6, "range_cm-1": [255, 313], "kinetic_energy_percent": {"S": 86}}, {"branches": 6, "range_cm-1": [329, 404], "kinetic_energy_percent": {"Mg": 55, "S": 45}}], "zero_point_energy_meV_per_atom": 41.1, "vibrational_free_energy_meV_per_atom": {"50 K": 41, "100 K": 37, "200 K": 22, "298 K": -4, "600 K": -122, "1000 K": -338}, "vibrational_entropy_J_per_K_mol_atoms": {"50 K": 3.2, "100 K": 9.2, "200 K": 20.5, "298 K": 28.9, "600 K": 45.3, "1000 K": 57.8}, "isochoric_heat_capacity_J_per_K_mol_atoms": {"50 K": 5.7, "100 K": 12.3, "200 K": 19.7, "298 K": 22.3, "600 K": 24.2, "1000 K": 24.7}, "isochoric_specific_heat_at_298_K_J_per_g_K": 0.503, "mean_on_site_force_constant_N_per_m": {"Mg": 114, "Cd": 97, "Zn": 105, "S": 134}, "rms_displacement_along_one_axis_at_298_K_Å": {"Mg": 0.11, "Cd": 0.119, "Zn": 0.11, "S": 0.103}, "rms_displacement_along_one_axis_at_0_K_Å": {"Mg": 0.059, "Cd": 0.045, "Zn": 0.049, "S": 0.053}, "rms_displacement_by_axis_at_298_K_Å": {"Mg": {"c": 0.111, "perpendicular to c": 0.11}, "Cd": {"c": 0.124, "perpendicular to c": 0.117}, "Zn": {"c": 0.11, "perpendicular to c": 0.111}, "S": {"c": 0.102, "perpendicular to c": 0.103}}}, "ground_state": {"method": "r²SCAN", "program": "dft", "energy_above_hull_meV_per_atom": 22, "magnetic_order": "none"}, "notes_on_the_results": {"notes": ["The zone's boundary is listed only where a wave doubles the cell. The softest mode there has 61% of its kinetic energy on Cd, 20% on Zn and 19% on S, and moves the atoms mostly perpendicular to c. Cd moves furthest."]}, "run_times": {"this_property": ["r²SCAN single point, 11 runs (8 atoms, 128 k-points): 16 to 27 s each on 4 vCPUs (AMD EPYC), summing to 4.5 min.", "r²SCAN single point, 24 runs (16 atoms, 64 k-points): 10 to 17 s each on 16 vCPUs (AMD EPYC), summing to 5.0 min.", "r²SCAN DFPT permittivity and Born charges with their ground state (8 atoms, 75 k-points, further k-points of its own for the field's response): 24 s on 4 vCPUs (AMD EPYC).", "phonopy, phonon spectrum and thermal properties from given force constants (8 atoms): 2 s on 4 vCPUs (Intel Xeon).", "phonopy, phonon density of states from given force constants (8 atoms): 1 s on 4 vCPUs (Intel Xeon).", "phonopy, phonon dispersion from given force constants (8 atoms): 1 s on 4 vCPUs (Intel Xeon).", "Together these used 99 vCPU-minutes."]}}